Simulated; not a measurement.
{"formula": "Ni7Sn8", "space_group": "P2/m", "property": "plasma frequency and Fermi velocity", "method": {"name": "r²SCAN", "program": "The DFT code and BoltzTraP2 26.3.1", "known_error": "In our tests on 28 metals, its plasma frequencies missed the measured ones by 13% in the median and were mostly too high, most of all in the magnets Fe and FeSn, at 1.7 and 2.6 times the measured."}, "notes": ["BoltzTraP2 interpolated the bands from 632 irreducible k-points. The sums over the Fermi surface are at 300 K, without spin–orbit coupling. The plasma frequency is Drude's, unscreened. All electrons are taken to have one mean free path λ, which isn't calculated. Correlations that make electrons heavier are left out.", "The remaining notes are on the crystal's structure and ground state.", "r²SCAN puts grey tin, the reference for Sn, about 0.1 eV per atom too far below white tin, the metal (against the real difference in Mehl et al., arXiv:2010.07168). So a metal's formation energy can be about 0.1 eV too high for each Sn atom, as our fit to measured intermetallics also finds, with a wide scatter. That changes its energy above the hull only where elemental Sn is a competing phase."], "structure": {"cell": {"a": 5.179, "b": 4.065, "c": 12.348, "beta": 100.68}, "sites": [["Ni", "1a", 0, 0, 0], ["Ni", "1d", 0.5, 0, 0], ["Ni", "1f", 0, 0.5, 0.5], ["Ni", "2m", 0.3728, 0, 0.2193], ["Ni", "2n", 0.1246, 0.5, 0.2931], ["Sn", "2m", 0.1471, 0, 0.8161], ["Sn", "2m", 0.2388, 0, 0.4301], ["Sn", "2n", 0.2768, 0.5, 0.0809], ["Sn", "2n", 0.3609, 0.5, 0.6687]], "relaxed_in": "r²SCAN", "starting_structure": "a calculated one from the Materials Project"}, "values": {"plasma_frequency_eV": 4.13, "rms_fermi_velocity_1e5_m_per_s": 5.54, "resistivity_times_mean_free_path_1e-16_ohm_m2": 17.3, "lowest_plasma_frequency_eV": 2.62, "highest_plasma_frequency_eV": 5.53, "resistivity_times_mean_free_path_along_best_axis_1e-16_ohm_m2": 10.3, "resistivity_times_mean_free_path_along_worst_axis_1e-16_ohm_m2": 38.9}, "ground_state": {"method": "r²SCAN", "program": "dft", "energy_above_hull_meV_per_atom": 15, "magnetic_order": "none"}, "notes_on_the_results": {"notes": ["The plasma frequency is 5.53 eV along b, 3.70 along a and 2.62 normal to the ab plane, with a root mean square of 4.13. On their own k-mesh, these sums have 0.36 states per eV and atom at the Fermi level.", "The resistivity times λ is 10.3 × 10⁻¹⁶ Ω m² along b, 20.0 at 3° from a and 38.9 at 3° from the normal to the ab plane, with a harmonic mean of 17.3."]}, "run_times": {"this_property": ["r²SCAN single point with band energies, 5 runs (15 atoms, 192 k-points): from 21 s (bands at 239 k-points) to 32 s (bands at 88 k-points) on 16 vCPUs, summing to 2.2 min.", "BoltzTraP2, band interpolation and Boltzmann transport, 3 runs (15 atoms, 10 bands): from 4 s (88 irreducible k-points) to 5 s (632 irreducible k-points) on 4 vCPUs (Intel Xeon), summing to 13 s.", "Together these used 36 vCPU-minutes."]}}